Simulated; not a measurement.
{"formula": "PdPtAgIn", "space_group": "F-43m", "property": "orbital make-up of the electronic states", "method": {"name": "r²SCAN, with Löwdin's projections of the states", "program": "our DFT code", "known_error": "In our tests on 61 crystals, our DFT code and VASP agreed within 0.05 eV on a centre and 1 point on a share nine times in ten, but another choice of orbitals often changes a share by 10 to 60% of itself, and typically moves a centre by 0.1 eV, or by 0.3 for an early metal's d and 0.7 for a metal's p."}, "notes": ["Our DFT code projects the states on free atoms' orbitals, made orthogonal by Löwdin's method, and our own script averages over energy, so counts and shares are approximate.", "A shell's centre is the mean energy of the middle 80% of its filled states, over all its element's atoms, and its marks are the means around their 10% and 90% points. Its count includes its share of the bonds, so a formally empty shell has one too.", "Energies are from the Fermi level, and states are counted down to −12 eV, or −17 for In 5s and In 5p. A shell may have gaps between its marks, so its centre is a mean and needn't be a level. Weight in a distant band can pull a mark far out, and the centre too.", "Densities of states are of both spins, and are converged to about 5%, except beside narrow peaks and in dips. Those at the Fermi level are averaged over about 0.1 eV, so beside a steep edge they take in its tail.", "The rest of the states lies in shells that aren't named, such as most elements' outer s, or in no orbital, as between the atoms. Most metals' empty p shells aren't projected on, so their neighbours' counts and shares take in part of that weight.", "These states are calculated without spin–orbit coupling, which would split In 5p and Pt 5d."], "values": {"filled_shells": {"Pd 4d": {"electrons_per_atom": 9.4, "centre_eV": -2.77, "lower_mark_eV": -4.9, "upper_mark_eV": -1.5}, "Pt 5d": {"electrons_per_atom": 9.2, "centre_eV": -2.98, "lower_mark_eV": -5.3, "upper_mark_eV": -1.5}, "Ag 4d": {"electrons_per_atom": 9.8, "centre_eV": -4.71, "lower_mark_eV": -5.8, "upper_mark_eV": -2.4}, "In 5s": {"electrons_per_atom": 1.2, "centre_eV": -6.49, "lower_mark_eV": -8.4, "upper_mark_eV": -2.2}, "In 5p": {"electrons_per_atom": 2.2, "centre_eV": -3.88, "lower_mark_eV": -6.4, "upper_mark_eV": -0.7}}, "states_at_the_fermi_level_per_eV_per_atom": 0.37, "mean_states_per_eV_per_atom_in_ranges_from_the_fermi_level": {"−1.5 to 0 eV": 0.41, "−0.3 to 0 eV": 0.37, "0 to 0.3 eV": 0.35, "0 to 1.5 eV": 0.31}, "shares_at_the_fermi_level_percent": {"In 5p": 29, "Pt 5d": 22, "Pd 4d": 20, "In 5s": 5, "Ag 4d": 4, "the rest": 19}, "states_at_the_fermi_level_per_eV_per_atom_of_its_element": {"Pd 4d": 0.3, "Pt 5d": 0.33, "Ag 4d": 0.063, "In 5s": 0.071, "In 5p": 0.43}}, "structure": {"cell": {"a": 6.441}, "sites": [["Pd", "4a", 0, 0, 0], ["Pt", "4b", 0.5, 0.5, 0.5], ["Ag", "4c", 0.25, 0.25, 0.25], ["In", "4d", 0.75, 0.75, 0.75]], "relaxed_in": "r²SCAN", "starting_structure": "a calculated one from the Alexandria database"}, "ground_state": {"method": "r²SCAN", "program": "our DFT code", "energy_above_hull_meV_per_atom": 28, "magnetic_order": "none"}, "notes_on_the_results": {"notes": ["Within 1.5 eV of the Fermi level the density of states, per eV and atom and averaged over about 0.1 eV, is highest (1.51) at the lower end of that range. Within 1.5 eV of the Fermi level it is lowest (0.18) at −0.80 eV."]}, "run_times": {"this_property": ["Our DFT code, r²SCAN single point with density of states (4 atoms, 10×10×10 k-mesh, 18×18×18 k-mesh for the density of states): 35 s on 4 vCPUs (Intel Xeon)."]}}